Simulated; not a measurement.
{"formula": "C8H4CuN2O4", "space_group": "Pnma", "property": "orbital make-up of the electronic states", "method": {"name": "r²SCAN+rVV10, with Löwdin's projections of the states", "program": "our DFT code", "known_error": "In our tests on 61 crystals, our DFT code and VASP agreed within 0.05 eV on a centre and 1 point on a share nine times in ten, but another choice of orbitals often changes a share by 10 to 60% of itself, and typically moves a centre by 0.1 eV, or by 0.3 for an early metal's d and 0.7 for a metal's p."}, "notes": ["Our DFT code projects the states on free atoms' orbitals, made orthogonal by Löwdin's method, and our own script averages over energy, so counts and shares are approximate.", "A shell's centre is the mean energy of the middle 80% of its filled states, over all its element's atoms, and its marks are the means around their 10% and 90% points. Its count includes its share of the bonds, so a formally empty shell has one too.", "What a shell has below the lowest energy that is counted, as in the 2s bands of N, O and F, is left out, so its count can be short.", "Energies are from the valence-band top, and states are counted down to −12 eV. A shell may have gaps between its marks, so its centre is a mean and needn't be a level. Weight in a distant band can pull a mark far out, and the centre too.", "The shares of the highest filled and the lowest empty state are means over any states that are degenerate with them. Those within 0.3 eV can differ, since a flatter band nearby can outweigh that state.", "The rest of the states lies in shells that aren't named, such as most elements' outer s, or in no orbital, as between the atoms. Most metals' empty p shells aren't projected on, so their neighbours' counts and shares take in part of that weight.", "The remaining notes are on the crystal's structure and ground state.", "Without a U, the gap in r²SCAN+rVV10 of a compound with moments on an open d shell can be several times too narrow.", "r²SCAN+rVV10 can choose the wrong magnetic order, or give one to a crystal that really has none."], "values": {"filled_shells": {"Cu 3d": {"electrons_per_atom": 9.3, "centre_eV": -2.58, "lower_mark_eV": -5.2, "upper_mark_eV": -1.3}, "C 2p": {"electrons_per_atom": 2.3, "centre_eV": -6.41, "lower_mark_eV": -10.0, "upper_mark_eV": -2.3}, "O 2p": {"electrons_per_atom": 4.7, "centre_eV": -4.65, "lower_mark_eV": -8.4, "upper_mark_eV": -0.8}, "N 2p": {"electrons_per_atom": 3.2, "centre_eV": -6.16, "lower_mark_eV": -9.7, "upper_mark_eV": -3.3}, "H 1s": {"electrons_per_atom": 0.6, "centre_eV": -7.33, "lower_mark_eV": -9.8, "upper_mark_eV": -4.9}}, "shares_within_0.3_eV_of_the_valence_band_top_percent": {"O 2p": 60, "C 2p": 21, "Cu 3d": 9, "N 2p": 4, "the rest": 6}, "shares_within_0.3_eV_of_the_conduction_band_bottom_percent": {"Cu 3d": 51, "O 2p": 21, "N 2p": 12, "C 2p": 8, "H 1s": 1, "the rest": 8}, "shares_of_the_highest_filled_state_percent": {"O 2p": 57, "C 2p": 20, "Cu 3d": 11, "N 2p": 5, "the rest": 6}, "shares_of_the_lowest_empty_state_percent": {"Cu 3d": 50, "O 2p": 20, "N 2p": 13, "C 2p": 9, "H 1s": 1, "the rest": 8}}, "structure": {"cell": {"a": 7.318, "b": 6.687, "c": 15.242}, "sites": [["Cu", "4c", 0.081, 0.25, 0.1753], ["C", "4c", 0.0263, 0.25, 0.5007], ["C", "4c", 0.1485, 0.25, 0.4208], ["C", "4c", 0.3677, 0.25, 0.0598], ["C", "4c", 0.4851, 0.25, 0.1349], ["C", "8d", 0.0373, 0.6468, 0.1096], ["C", "8d", 0.1607, 0.6464, 0.2477], ["O", "4c", 0.049, 0.25, 0.5803], ["O", "4c", 0.1961, 0.25, 0.0543], ["O", "4c", 0.3162, 0.25, 0.4098], ["O", "4c", 0.4387, 0.25, 0.2151], ["N", "8d", 0.0987, 0.5441, 0.1786], ["H", "8d", -0.0178, 0.564, 0.0551], ["H", "8d", 0.2071, 0.5622, 0.3041]], "relaxed_in": "r²SCAN+rVV10", "starting_structure": "a measured one from the Crystallography Open Database"}, "ground_state": {"method": "r²SCAN+rVV10", "program": "our DFT code", "energy_above_hull_meV_per_atom": 333, "magnetic_order": "antiferromagnetic"}, "run_times": {"this_property": ["Our DFT code, r²SCAN+rVV10 single point with density of states (152 atoms, 36 k-points, 160-point k-mesh for the density of states, spin-polarised): 14 min on 16 vCPUs (AMD EPYC)."]}}